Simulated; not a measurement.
{"formula": "CaCd2P2", "space_group": "P-3m1", "property": "Bader charges", "method": {"name": "r²SCAN, with Bader's analysis of the density", "program": "our DFT code", "known_error": "In our tests on over 100 crystals, our DFT code's and VASP's mean charges of an element differed by 0.01 e in the median, and by about 0.3 e at most, in perchlorates, where our DFT code's match a calculation with all the electrons."}, "notes": ["A Bader charge is not an oxidation state: in a salt it's usually smaller, and in an alloy it also counts how the atoms share the space.", "Our own script averages the atoms' charges, and gives any maximum of the density on a bond between two like atoms of a non-metal or metalloid to those atoms.", "The remaining notes are on the crystal's structure and ground state.", "The gap in r²SCAN is typically 20 to 30% too narrow, by our tests."], "values": {"mean_charges_e": {"Ca": 1.47, "Cd": 0.57, "P": -1.3}, "mean_basin_volumes_Å3": {"Ca": 14.0, "Cd": 20.2, "P": 28.8}}, "structure": {"cell": {"a": 4.288, "c": 7.043}, "sites": [["Ca", "1a", 0, 0, 0], ["Cd", "2d", "1/3", "2/3", 0.3617], ["P", "2d", "1/3", "2/3", 0.7592]], "relaxed_in": "r²SCAN", "starting_structure": "a measured one from the Crystallography Open Database"}, "ground_state": {"method": "r²SCAN", "program": "our DFT code", "energy_above_hull_meV_per_atom": 0, "magnetic_order": "none"}, "run_times": {"this_property": ["Our DFT code, r²SCAN single point with Bader charges (5 atoms, 450 k-points): 7 s on 4 vCPUs (AMD EPYC)."]}}